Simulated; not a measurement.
{"formula": "Sr2BN2I", "space_group": "P2_1/m", "property": "effective masses", "method": {"name": "r²SCAN without spin–orbit coupling or phonons, as the bare bands' conductivity masses, averaged over each edge's carriers at 300 K", "program": "The DFT code and BoltzTraP2 26.3.1", "known_error": "We have no test on bands as narrow as its holes', whose masses depend strongly on the functional, and whose real carriers often hop as small polarons, while in our tests the electrons' masses of 12 semiconductors were 8% off HSE06's."}, "notes": ["A carrier's mass is the harmonic mean over directions.", "The distance to the next band is the least at one k-point, among the states within 0.1 eV of the edge.", "Spin–orbit coupling splits a degenerate valence top, and can make the holes' density-of-states mass lighter.", "Coordinates of k are in the reciprocal axes of the conventional cell.", "The remaining notes are on the crystal's structure and ground state.", "The gap in r²SCAN is typically 20 to 30% too narrow, by our tests."], "structure": {"cell": {"a": 10.323, "b": 4.225, "c": 13.294, "beta": 91.24}, "sites": [["Sr", "2e", 0.0756, 0.25, 0.4038], ["Sr", "2e", 0.1944, 0.25, 0.8842], ["Sr", "2e", 0.6044, 0.25, 0.3259], ["Sr", "2e", 0.6483, 0.25, 0.8699], ["B", "2e", 0.1613, 0.25, 0.6474], ["B", "2e", 0.5836, 0.25, 0.1043], ["N", "2e", 0.053, 0.25, 0.5904], ["N", "2e", 0.2694, 0.25, 0.7056], ["N", "2e", 0.4776, 0.25, 0.1606], ["N", "2e", 0.6955, 0.25, 0.0549], ["I", "2e", 0.0792, 0.25, 0.1419], ["I", "2e", 0.6529, 0.25, 0.5966]], "relaxed_in": "r²SCAN", "starting_structure": "a measured one from the Crystallography Open Database"}, "values": {"electron_mass_mₑ": 0.37, "electron_masses_by_direction_mₑ": {"along b": 0.36, "at 11° from [101]": 0.37, "at 25° from [10−1]": 0.39}, "electron_density_of_states_mass_mₑ": 0.37, "effective_density_of_conduction_states_at_300_K_per_cm3": 5.6e+18, "conduction_bottom_at": "Γ", "distance_to_the_next_conduction_band_eV": 0.77, "hole_mass_mₑ": 7.9, "hole_masses_by_direction_mₑ": {"along b": 4.0, "at 11° from the normal to the ab plane": 10, "at 11° from a": 29}, "hole_density_of_states_mass_mₑ": 8.5, "effective_density_of_valence_states_at_300_K_per_cm3": 6.2e+20, "valence_top_at": "zone-boundary point k = (0.5, 0.5, −0.5)", "distance_to_the_next_valence_band_eV": 0.0}, "ground_state": {"method": "r²SCAN", "program": "dft", "energy_above_hull_meV_per_atom": 0, "magnetic_order": "none"}, "notes_on_the_results": {"notes": ["Two bands meet at the valence top, to within 5 meV."]}, "run_times": {"this_property": ["r²SCAN single point with band energies, 6 runs (24 atoms, 20 k-points): from 9 s (bands at 32 k-points) to 46 s (bands at 320 k-points) on 16 vCPUs (AMD EPYC), summing to 2.8 min.", "r²SCAN single point with band energies (24 atoms, 20 k-points, bands at 1 k-point): 16 s on 4 vCPUs (AMD EPYC).", "BoltzTraP2, band interpolation and Boltzmann transport (24 atoms, 9 bands, 425 irreducible k-points): 14 s on 4 vCPUs (AMD EPYC).", "Together these used 47 vCPU-minutes."]}}